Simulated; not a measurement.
{"title": "F₂ breaking the Si–Si dimer bond of (*Si)₂(*SiI)SiI, on Si(100)-(2×1), with one I on each dimer atom", "sort": "cleavage of a dimer bond", "process": "chemical etching, by neutral molecules or atoms in a vacuum, with no ions, light or solvent", "equation": "(*Si)₂(*SiI)SiI + F₂(g) → (*Si)₂SiIF + *SiIF", "notation": "A star marks an atom that is bound to the rest of the solid, a dot a dangling bond, and (g) one molecule or atom in the gas.", "surface": "Si(100)-(2×1), with one I on each dimer atom. It was made from the H-ended face, with I in place of each H.", "molecules": ["F₂, fluorine"], "series": [{"series": "A molecule breaks one of a surface atom's bonds (the proton's relay: none; the surface: Si(100)-(2×1), with one I on each dimer atom; the site: 1; the bond: to *SiI (a dimer bond); the atom's end groups: I; the atom's bonds to the solid: 3)", "what_changes": "the etchant", "here": "F₂"}, {"series": "A molecule breaks one of a surface atom's bonds (the etchant: F₂; the proton's relay: none; the atom's end groups: I; the atom's bonds to the solid: 3; the kind of bond: one to the solid)", "what_changes": "the surface and its site", "here": "Si(100)-(2×1), with one I on each dimer atom; site 1; (*Si)₂(*SiI)SiI; bond to *SiI (a dimer bond)"}], "method": {"slab": "The slab was cut from the bulk crystal, with 7 atomic layers and an H-capped back. The lowest 2 layers and their H are held. For this record DFT relaxed all but the 32 held atoms of the slab's 80 (Si₅₆H₁₆I₈), in a periodic cell of 10.87 by 10.87 Å at 90° (1.18 nm²) that is 25 Å high. The cell's sides and the held atoms' places were set beforehand, with our DFT code, another plane-wave PAW code.", "dft": "Plane-wave PAW DFT in VASP 6.6.1, with a cutoff of 500 eV, a 2×2 mesh of k-points shifted from Γ by 0.5 and 0.5 of a step, Gaussian smearing of 0.01 eV and a dipole correction. Each gas is one molecule in a box, at the same cutoff. The PAW datasets are VASP's F_GW_new, H_GW, I and Si, whose projectors are applied in real space on slabs. Structures were converged on r²SCAN+rVV10's own forces, to 0.03 eV/Å unless a doubt says otherwise, by our optimiser, in which a learned potential only chooses the next point. Each energy is then a single point from a fresh start, with its total moment held at a whole number. Where a closed shell on a slab had orbitals that polarise easily, or a narrow gap, a start with opposed moments was tried too, and a triplet if that won, if the gap was narrow or, in r²SCAN+rVV10, if one atom had filled and empty levels close together. A molecule with a small gap was tried at other total moments. Other methods began from r²SCAN+rVV10's moments, and on a slab kept an open shell's total. The lowest state is given, and that search can miss a lower one. The values in HSE06-D3(BJ), rev-vdW-DF2 and RPBE are such single points on r²SCAN+rVV10's structures, and not those methods' own minima or saddles. RPBE has no dispersion term, so can put a state that dispersion binds, as it does a large adsorbed molecule, far too high. Short launches in RPBE start each run, seed its spins, and print the charges of r²SCAN+rVV10's orbitals, which they then hold still. Their energies and forces, of which VASP can warn, aren't used. HSE06's exact exchange is on VASP's coarser grid (PRECFOCK = Fast), which by an estimate puts about 1% of such cases off by 0.02 to 0.05 eV, or over 10% of a small value.", "search": "Paths were searched with the potential PET-MAD (PET-MAD-S 1.6, learned from r²SCAN without spin), with D3(BJ) added. From 1 choice of reacting atoms it relaxed 80 poses with the bonds half made, tried to climb from 16 of them to saddles, and drove the bonds from 26 other starts, and found 0 paths. A path, or another reaction altogether, may exist. Beside those counts, a second search from 40 new starts, with another learned potential, offered DFT no further path. Paths that begin after some other reaction were refused. Products with no other broken bond were also sought from every side of the bond. A further try sought open lines along which to lead the etchant to the bond, but none looked promising in PET-MAD, so DFT followed none.", "zero_point_terms": "They are harmonic, from the vibrations of 10 atoms at and around the reacting bonds, with all the others held. DFT's are from central differences of 0.03 Å, which soften the turning of an X–H, so that a free H₂'s or HF's reads up to about 200i cm⁻¹. "}, "known_errors": ["Where 17 saddles from the same search were set against experiments, mostly for small molecules on silicon and metals, r²SCAN+rVV10's energy from the gas was off by 0.38 eV on average (70% of their mean size), and too low in 16. Against seven measured activation energies of eliminations from silanes, halodisilanes and germanes in the gas, r²SCAN+rVV10 with zero-point terms was off by 0.18 eV on average (8%), and missed our mark on the changes between like reactions (0.28 eV off, or about 100% of their mean size). On those molecules ωB97M-V (7%) and CCSD(T) (5%) met our marks. The highest step of one atom's removal didn't predict the measured activation energies of eight whole etches of Si and SiO₂, and missed our mark. Three of those, all by halogens or their atoms, had a stage for which no path to a stable product was found, and the other five were off by 0.8 eV on average (about 80%). These checks, and any counts of repeated searches, are from calculations in our DFT code, another code. The quickest 26 of 28 steps that were searched afresh in both codes had the same sort of outcome, though in one a search found only a part of the path. Their r²SCAN+rVV10 barriers and other energies differed by a mean 0.018 eV (under 2%), and by at most 0.05 eV but for two reaction energies (0.13 and 0.28 eV), whose searches probably found different products. The other 2 weren't compared.", "In a random 44 steps with a whole barrier, a harder search from another seed moved that by a mean 0.04 eV (3%), and lowered no highest saddle by over 0.05 eV, but in two it found only a barrier 0.3 or 0.5 eV (5 or 48%) higher. Of eight with a partial or stray path, it lowered one by 1.05 eV (75% of those barriers' mean). Of 11 with no barrier, it gave a saddle in one. ", "Energies are electronic ones, extrapolated to no smearing, with no zero-point, thermal or entropy terms and no spin–orbit coupling. They hold for this slab and coverage, and the slab's size wasn't varied for this case."], "doubts": ["In this step both of the molecule's halves form new bonds. A step in which one atom is taken and the rest escapes as a radical wasn't searched, and may be easier.", "This face is ideally flat, whereas an etched wafer is rougher.", "Some of these results are doubtful; see the notes after them."], "reacting_bonds": {"mechanism_searched": "The reacting Si atom gains F, and the Si atom from which it parts gains F.", "where_the_product's_search_began": "directly", "bonds_to_form": ["Si49–F81", "Si52–F82"], "bonds_to_break": ["F81–F82", "Si49–Si52"]}, "outcome": "No path for this step was found, so the barrier is unknown. The search ended thus: “The search with the potential found no path.” The product is the lowest that a separate search with the potential found, relaxed by DFT. That was the first search's, and a lower one was then found.", "values": [{"quantity": "barrier", "definition": "No path was found.", "eV": null}, {"quantity": "reaction energy", "definition": "The energy of the surface after the step less that of the reactants apart. It's negative where the step releases energy.", "eV": {"r²SCAN+rVV10": -6.02, "HSE06-D3(BJ)": -5.85, "rev-vdW-DF2": -5.79, "RPBE": -4.75}, "agreement": "The slab's 3 methods with dispersion agree on the sign, and span 0.23 eV, or 4% of r²SCAN+rVV10's value. RPBE, without dispersion, has the same sign as r²SCAN+rVV10.", "zero_point_term_to_add_eV": {"r²SCAN+rVV10": 0.06}}, {"quantity": "reaction energy to the lowest product found", "definition": "The same equation's energy, to the lowest product of a separate search over sites and conformers, which a learned potential proposed and DFT relaxed. No path to that product was calculated. This case's series take this value. Its route or site: directly. In it Si49 is bonded to F81, Si48, Si41 and I73; Si52 is bonded to F82, Si44, Si43 and I76; F81 is bonded to Si49; F82 is bonded to Si52.", "eV": {"r²SCAN+rVV10": -7.01, "HSE06-D3(BJ)": -6.74, "rev-vdW-DF2": -6.61, "RPBE": -5.74}, "agreement": "The slab's 3 methods with dispersion agree on the sign, and span 0.40 eV, or 6% of r²SCAN+rVV10's value. RPBE, without dispersion, has the same sign as r²SCAN+rVV10."}], "states": {"about": "All of these are r²SCAN+rVV10's, unless a key names another method. An atom's number is its place in the cell, and a bonded neighbour is any atom within about 1.3 times the sum of the covalent radii, which at a saddle can be a mere contact. Energies count from the surface before the step, with any arriving gas far away. A slab's gap and edges are those of the whole thin slab at its k-points, surface states and underside included, so they aren't the material's own. Those points omit Γ, so they can overstate even the slab's gap, and serve only to compare states. Where a molecule has no bound empty level, its LUMO is a state of its box. The dipole is the whole cell's, and is positive where its positive end is on top. Bader's charges are left out where their basins were doubtful, and on a slab with covalent bonds between like atoms, where their signs can mislead. Hirshfeld's are on another scale, and are usually several times smaller. ", "in_order": [{"state": "the surface before the step", "is": "a minimum", "lengths_Å": {"Si49–Si52": 2.41}, "bonded_neighbours_Å": {"Si49": "Si48 2.33, Si41 2.33, Si52 2.41, I73 2.45", "Si52": "Si44 2.38, Si43 2.38, Si49 2.41, I76 2.46"}, "hirshfeld_charges_e": {"Si49": 0.04, "Si52": 0.06}, "gap_eV": {"r²SCAN+rVV10": 1.4, "HSE06-D3(BJ)": 1.85}, "band_edges_from_the_vacuum_eV": {"r²SCAN+rVV10": {"highest_filled": -5.53, "lowest_empty": -4.13}, "HSE06-D3(BJ)": {"highest_filled": -5.84, "lowest_empty": -3.99}}, "dipole_e_Å": -0.28}, {"state": "the arriving gas", "is": "a molecule of F₂", "lengths_Å": {"F81–F82": 1.4}, "bonded_neighbours_Å": {"F81": "F82 1.40", "F82": "F81 1.40"}, "hirshfeld_charges_e": {"F81": 0.0, "F82": 0.0}, "homo_lumo_gap_eV": {"r²SCAN+rVV10": 4.66, "HSE06-D3(BJ)": 7.13}}, {"state": "the surface after the step", "is": "a minimum", "energy_eV": -6.02, "lengths_Å": {"Si49–F81": 1.62, "Si52–F82": 1.72, "F81–F82": 2.32, "Si49–Si52": 3.66}, "bonded_neighbours_Å": {"Si49": "F81 1.62, F82 2.03, Si41 2.34, Si48 2.39, I73 2.48", "Si52": "F82 1.72, Si43 2.37, Si44 2.39, I76 2.49, I79 3.08", "F81": "Si49 1.62", "F82": "Si52 1.72, Si49 2.03"}, "hirshfeld_charges_e": {"Si49": 0.2, "Si52": 0.16, "F81": -0.2, "F82": -0.11}, "gap_eV": {"r²SCAN+rVV10": 1.39, "HSE06-D3(BJ)": 1.84}, "band_edges_from_the_vacuum_eV": {"r²SCAN+rVV10": {"highest_filled": -5.52, "lowest_empty": -4.13}, "HSE06-D3(BJ)": {"highest_filled": -5.84, "lowest_empty": -4.0}}, "dipole_e_Å": -0.27, "other_bonds_since_the_reactants": "Si49–F82 and Si52–I79 formed"}]}, "structures": {"about": "Positions in Å of the reacting groups and the atoms that hold them, with the vacuum along +z. The minima and saddles are r²SCAN+rVV10's. The slab is periodic in its plane, so two bonded atoms may be printed a cell apart.", "the surface before the step": "Si41 4.17 6.75 13.72; Si43 4.03 1.45 13.71; Si44 6.70 4.11 13.72; Si48 1.40 3.98 13.72; Si49 3.17 4.99 14.85; Si52 4.86 3.28 14.99; I73 2.25 5.90 16.93; I76 5.05 3.08 17.43; I79 7.70 0.46 16.94", "the surface after the step": "Si41 4.12 6.84 13.72; Si43 4.06 1.28 13.75; Si44 6.82 4.10 13.78; Si48 1.44 4.06 13.79; Si49 2.83 5.48 15.11; Si52 5.31 2.79 15.09; I73 1.02 6.58 16.39; I76 4.85 2.88 17.54; I79 7.33 0.88 16.41; F81 3.67 5.39 16.48; F82 4.11 3.95 14.71"}, "notes_on_the_results": {"doubts": ["The layer is crowded, with a I of the reacting atom 3.76 Å from another atom's, and the energies include that strain or its relief.", "In the surface after the step F82 bridges Si49 and Si52, which the equation doesn't show."]}, "run_times": ["search for the step's paths with the learned potential PET-MAD and D3(BJ), 2 runs (82 atoms): 1,114 to 4,852 s each on 16 vCPUs (AMD EPYC).", "starts for a second search with the learned potential PET-MAD and D3(BJ), 2 runs (82 atoms): 195 to 428 s each on 8 vCPUs (AMD EPYC).", "searches for saddles and their ends with a learned potential, and not DFT, 2 runs (82 atoms): 20 to 321 s each on one shared H100.", "search for the lowest product with the learned potential PET-MAD and D3(BJ) (82 atoms): 229 s on 16 vCPUs (AMD EPYC).", "single points of a molecule or a capped cluster in HSE06-D3(BJ), ωB97M-V, r²SCAN+rVV10, in a triple-zeta basis, in PySCF, 2 runs (17 to 19 atoms): 182 to 218 s each on 16 vCPUs (AMD EPYC).", "single points of a molecule or a capped cluster in HSE06-D3(BJ), ωB97M-V, r²SCAN+rVV10, in a triple-zeta basis, in PySCF (2 atoms): 13 s on 8 vCPUs (AMD EPYC).", "search for open lines to the bond with the learned potential PET-MAD and D3(BJ) (82 atoms): 392 s on 16 vCPUs (AMD EPYC).", "search for an intact product with the learned potential PET-MAD and D3(BJ) (82 atoms): 312 s on 16 vCPUs (AMD EPYC)."]}